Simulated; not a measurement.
{"formula": "RbPuO3(SeO3)", "space_group": "P1", "property": "band gap", "method": {"name": "HSE06, without phonons or spin–orbit coupling", "program": "dft", "known_error": "We have no test on such magnets, and in our tests on four magnetic dioxides of actinides HSE06 missed the measured gap by 0.3 eV on average."}, "notes": ["The least direct gap is taken within one spin.", "Spin–orbit coupling, which is left out, splits a partly filled f shell, and may change this gap markedly.", "Coordinates of k are in the reciprocal axes of the conventional cell.", "The remaining notes are on the crystal's structure and ground state.", "A partly filled 5f shell has several states in r²SCAN, and a calculation can end in one that is up to 0.1 eV per atom above the lowest, with another gap and another ranking of the magnetic orders.", "r²SCAN puts the filled 5f levels of plutonium too high and the empty ones too low, so the real gap may be much wider than r²SCAN's, as it was by 1.5 to 2 eV in our tests of three dioxides.", "r²SCAN can choose the wrong magnetic order, or give one to a crystal that really has none."], "caution": "The crystal's structure or ground state is in some doubt; see the notes after the results.", "values": {"band_gap_eV": 2.97, "gap_type": "indirect, but nearly direct", "valence_top_at": "zone-boundary point k = (0, 0, 0.5)", "conduction_bottom_at": "zone-boundary point k = (0.5, 0.5, 0.5)", "least_direct_gap_eV": 2.98, "least_direct_gap_at": "zone-boundary point k = (0, 0, 0.5)", "band_gap_with_spin_orbit_eV": null}, "structure": {"cell": {"a": 5.853, "b": 5.645, "c": 6.179, "alpha": 88.98, "beta": 60.12, "gamma": 89.63}, "sites": [["Rb", "1a", 0, 0, 0], ["Pu", "1a", 0.6593, 0.5227, 0.669], ["Se", "1a", 0.2604, 0.5386, 0.418], ["O", "1a", 0.0251, 0.7133, 0.3919], ["O", "1a", 0.0347, 0.3607, 0.655], ["O", "1a", 0.365, 0.7179, 0.5699], ["O", "1a", 0.4057, 0.3303, 0.916], ["O", "1a", 0.6219, 0.7388, 0.8917], ["O", "1a", 0.7062, 0.3241, 0.429]], "relaxed_in": "r²SCAN", "starting_structure": "a calculated one from the Alexandria database"}, "ground_state": {"method": "r²SCAN", "program": "dft", "energy_above_hull_meV_per_atom": 146, "band_gap_eV": 1.83, "band_gap_with_spin_orbit_eV": 1.46, "magnetic_order": "ferromagnetic", "kind_of_order_is_decided_in_this_method": false}, "notes_on_the_results": {"notes": ["Both edges belong to the majority spin.", "HSE06 with spin–orbit coupling isn't set up here for magnets. The change that the coupling makes in r²SCAN would leave a gap of 2.59 eV, but what it does to this partly filled shell there needn't hold in HSE06.", "The remaining notes are on the crystal's structure and ground state.", "The ground state's moments on plutonium are the spins alone, without the orbital moments that spin–orbit coupling brings. The real moments on plutonium, and their order, may be quite different, or they may vanish.", "The magnetic order is undecided, since the lowest states are too close to rank with confidence."]}, "run_times": {"this_property": ["HSE06 single point with band energies (9 atoms, 48 k-points, bands at 5 k-points, spin-polarised): 5.2 min on 16 vCPUs (Intel Xeon).", "PBEsol+U single point, 2 runs (9 atoms, 3×3×3 k-mesh, spin-polarised): 36 to 41 s each on 4 vCPUs (Intel Xeon).", "PBEsol+U search for the lowest filling of the orbitals (9 atoms, 3×3×3 k-mesh, spin-polarised, light settings): 30 s on 4 vCPUs (Intel Xeon).", "HSE06 single point (9 atoms, 48 k-points, spin-polarised): 4.5 min on 16 vCPUs (Intel Xeon).", "Together these used 2.7 vCPU-hours."]}}